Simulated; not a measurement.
{"formula": "Mo3Al8", "space_group": "C2/m", "property": "dilute substitutional solute", "of": {"solute": "Cu"}, "method": {"name": "r²SCAN supercell, relaxed in a fixed cell and corrected for its strain", "program": "dft", "known_error": "In pure non-magnetic metals, plain r²SCAN missed 22 measured heats of solution by 0.13 eV on average and up to 0.5, 32 changes of volume by 0.6 Å³ and up to 3.8, with transition metals' the worst, and 18 bindings with a vacancy by 0.07 eV and up to 0.2, and all three heats at saturation were 0.3 to 0.7 eV too high; no compound was checked."}, "notes": ["One atom of Cu took the place of one of Al or Mo in a supercell of 66 atoms that repeats every 9.9 Å, and the atoms were relaxed in the fixed cell. Each of six unlike sites was calculated.", "An element's sites are numbered in the order in which the structure lists them."], "caution": "Some of these results are doubtful; see the notes after them.", "structure": {"cell": {"a": 9.174, "b": 3.632, "c": 10.027, "beta": 100.9}, "sites": [["Mo", "2a", 0, 0, 0], ["Mo", "4i", 0.0947, 0, 0.6595], ["Al", "4i", 0.1865, 0, 0.2777], ["Al", "4i", 0.2723, 0, 0.9098], ["Al", "4i", 0.3681, 0, 0.5418], ["Al", "4i", 0.4604, 0, 0.1795]], "relaxed_in": "r²SCAN", "starting_structure": "a calculated one from the Materials Project"}, "values": {"replaces": "Al", "site": ["Al", "4i", 0.2723, 0, 0.9098], "heat_of_solution_from_its_element_eV": 0.27, "chemical_potential_of_the_replaced_atom_for_that_heat_from_its_element_eV": -0.44, "heat_of_solution_at_saturation_eV": 0.55, "change_of_volume_Å3_per_solute_atom": -4.1}, "ground_state": {"method": "r²SCAN", "program": "dft", "energy_above_hull_meV_per_atom": 0, "magnetic_order": "none"}, "notes_on_the_results": {"notes": ["Its heat of solution on Al2 is 0.27 eV, counted from fcc Cu (space group Fm-3m). That is for the growth of the host that favours the solute most, with a chemical potential, counted from the element at 0 K, of −0.44 eV for Al, in equilibrium with solid Mo₃Al from the Materials Project. The heat would be 0.67 eV on Al1, 0.78 eV on Al4, 0.80 eV on Mo2, 1.07 eV on Al3 and 1.09 eV on Mo1, in the growth that favours each. So those differences needn't be site preferences. The Cu prefers the site of Al2 to that of Mo2 by 1.27 eV where the host is grown poorest in Al, and the site of Al2 to that of Mo2 by 0.24 eV where it is poorest in Mo. At saturation the heat on Al2 is 0.55 eV, with chemical potentials, counted from the elements at 0 K, of −0.28 eV for Cu and −0.44 eV for Al, in equilibrium with solid Mo₃Al from the Materials Project and solid Mo₂CuAl₅ from our own calculations. That heat depends on how stable solid Mo₂CuAl₅ really is, for which only a predicted structure was used. The higher the heat at saturation, the less dissolves.", "With the Cu on Al2, relaxing moves the nearest atoms: 8 Al by 0.10 Å inwards on average; 4 Mo by 0.08 Å outwards on average. The Cu stays on the site, and as nearest neighbours has 8 Al at 2.55 to 2.84 Å and 4 Mo at 2.84 to 2.87 Å. By the cell's stress and the host's bulk modulus, each atom of Cu would shrink the crystal by 4.1 Å³, or 28% of a mean atom's volume. The Cu itself has next to no moment. The cell has a net moment of 0.91 μB. The host's largest moments, up to 0.20 μB, are on 1 Mo at 2.7 Å from the solute's site. The heat is that of this magnetic state, though a real metal may screen such moments, and the functional may overstate them.", "On Al1 the Cu would change the volume by −3.5 Å³, and has 8 Al at 2.57 to 2.85 Å and 4 Mo at 2.78 to 2.97 Å. On Al4 it would change the volume by −2.9 Å³, and has 4 Mo at 2.61 to 2.66 Å and 8 Al at 2.70 to 2.92 Å. On Mo2 it would change the volume by −1.3 Å³, and has 11 Al at 2.62 to 3.04 Å and 1 Mo at 3.02 Å. On Al3 it would change the volume by −2.8 Å³, and has 7 Al at 2.54 to 2.88 Å and 5 Mo at 2.83 to 2.95 Å.", "No site between the atoms was calculated. Each cell was relaxed again after the Cu had been pushed 0.3 Å off its place, so that no symmetry could hold it. That gained no more than 0.02 eV. A lower form may still have been missed. Zero-point motion and the entropy of vibrations are left out.", "Only the neutral solute was calculated. The host's bands only touch or overlap slightly, so the real crystal may have a gap, and a charged solute may then cost less.", "The remaining notes are on the crystal's structure and ground state.", "The ground state's bands, in r²SCAN, touch or overlap only slightly, and that functional can close a real gap."]}, "run_times": {"this_property": ["Choice of a supercell: 2 s on 16 vCPUs (AMD EPYC).", "r²SCAN single point, 15 runs: from 21 s (11 atoms, 960 k-points) to 11 min (66 atoms, 160 k-points, spin-polarised) on 16 vCPUs (AMD EPYC), summing to 37 min.", "r²SCAN relaxation in a fixed cell, 20 runs (66 atoms, 18 k-points): from 23 s (4 steps) to 1.9 min (spin-polarised, 4 steps) on 16 vCPUs (AMD EPYC), summing to 17 min.", "Together these used 14 vCPU-hours.", "Its runs, timed or not, include those on the perfect crystal, but not any shared ones behind its elements' energies and its competing phases."]}}